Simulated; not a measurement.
{"series": "Capture at the levels of N_O–Sn_In in bixbyite In₂O₃", "what_changes": "the charge", "about": "These values are gathered from the members' own records, and the series may have further members that aren't given here. A pair of members is compared in the methods that have both. The methods disagree on it if two put it in opposite orders, each by more than any stated margin, and it's otherwise too close to tell if one is within that margin. Signs are counted likewise. A percentage is null where the mean size is within the margin. Agreement between methods doesn't show that they're right.", "quantities": [{"quantity": "the level above the valence band, in eV", "methods_and_checks": ["DFT, in supercells of 120 to 224 sites, with the screened hybrid HSE06, r²SCAN with 1/ε∞ of exact exchange (DD-r²SCAN), the middle-range hybrid HISS and plain r²SCAN. Each has its own band edges and its own curves, along the line between the two charges' minima. A small v is a vacancy. HSE06's levels passed their lab check, missing 55 measured ones, mostly in Si, Ge and GaN, by 0.13 eV on average (10% of the gap), while HISS's and r²SCAN's failed it. HSE06's differences within a host missed by 0.14 eV, nearly their own mean size, its only three in oxides were about 0.4 eV too shallow, and no gate oxide or silicon nitride was checked."], "members": [{"member": "(+3/+2)", "note": "It lies on site 2 of In's 2 kinds (6 O at a mean 2.19 Å in the crystal). Its own record has further notes.", "HSE06": 1.15, "DD-r²SCAN": 1.67, "HISS": 1.73}, {"member": "(+2/+1)", "note": "It lies on site 1 of In's 2 kinds (6 O at a mean 2.18 Å in the crystal). Its own record has further notes.", "HSE06": 1.2, "DD-r²SCAN": 1.4, "HISS": 1.57, "r²SCAN": 0.27}, {"member": "(+1/0)", "note": "It lies on site 1 of In's 2 kinds (6 O at a mean 2.18 Å in the crystal).", "HSE06": 1.39, "DD-r²SCAN": 1.99, "HISS": 1.99, "r²SCAN": 0.76}]}, {"quantity": "the mean of the two charges' relaxation energies, in eV", "methods_and_checks": ["DFT, in supercells of 120 to 224 sites, with the screened hybrid HSE06, r²SCAN with 1/ε∞ of exact exchange (DD-r²SCAN), the middle-range hybrid HISS and plain r²SCAN. Each has its own band edges and its own curves, along the line between the two charges' minima. A small v is a vacancy. These missed their lab check: 20 in HSE06, mostly in GaN, were too large by 0.17 eV on average (53% of their mean), as an offset and not a factor, though changes within a host were good to 28%."], "members": [{"member": "(+3/+2)", "note": "It lies on site 2 of In's 2 kinds (6 O at a mean 2.19 Å in the crystal). Its own record has further notes. r²SCAN's rests on an extended curve.", "HSE06": 1.29, "DD-r²SCAN": 1.38, "HISS": 1.47, "r²SCAN": 1.11}, {"member": "(+2/+1)", "note": "It lies on site 1 of In's 2 kinds (6 O at a mean 2.18 Å in the crystal). Its own record has further notes. HSE06's, DD-r²SCAN's, HISS's and r²SCAN's rest on an extended curve. In r²SCAN the relaxation energy of N_O–Sn_In(+2) is from a calculated point that the curves leave out, where the carrier has partly spread.", "HSE06": 2.89, "DD-r²SCAN": 3.11, "HISS": 3.45}, {"member": "(+1/0)", "note": "It lies on site 1 of In's 2 kinds (6 O at a mean 2.18 Å in the crystal).", "HSE06": 1.03, "DD-r²SCAN": 1.13, "HISS": 1.24, "r²SCAN": 0.84}]}, {"quantity": "the classical barrier to capturing an electron, in eV, where the level is in the gap and the curves give one under 2.5", "methods_and_checks": ["DFT, in supercells of 120 to 224 sites, with the screened hybrid HSE06, r²SCAN with 1/ε∞ of exact exchange (DD-r²SCAN), the middle-range hybrid HISS and plain r²SCAN. Each has its own band edges and its own curves, along the line between the two charges' minima. A small v is a vacancy. These missed their lab check: half of 16 in HSE06 were 0.12 to 2.3 eV where the measured activation energy is under 0.09, so a high one doesn't show that the real capture is slow."], "members": [{"member": "(+3/+2)", "note": "It lies on site 2 of In's 2 kinds (6 O at a mean 2.19 Å in the crystal). Its own record has further notes. HSE06's, DD-r²SCAN's and r²SCAN's rest on an extended curve.", "HSE06": 0.0, "DD-r²SCAN": 0.03, "HISS": 0.02, "r²SCAN": 0.0}, {"member": "(+2/+1)", "note": "It lies on site 1 of In's 2 kinds (6 O at a mean 2.18 Å in the crystal). Its own record has further notes. DD-r²SCAN's rests on an extended curve."}, {"member": "(+1/0)", "note": "It lies on site 1 of In's 2 kinds (6 O at a mean 2.18 Å in the crystal).", "HSE06": 0.0, "DD-r²SCAN": 0.02, "HISS": 0.01, "r²SCAN": 0.0}]}, {"quantity": "the classical barrier to capturing a hole, in eV, where the level is in the gap and the curves give one under 2.5", "methods_and_checks": ["DFT, in supercells of 120 to 224 sites, with the screened hybrid HSE06, r²SCAN with 1/ε∞ of exact exchange (DD-r²SCAN), the middle-range hybrid HISS and plain r²SCAN. Each has its own band edges and its own curves, along the line between the two charges' minima. A small v is a vacancy. These missed their lab check: half of 16 in HSE06 were 0.12 to 2.3 eV where the measured activation energy is under 0.09, so a high one doesn't show that the real capture is slow."], "members": [{"member": "(+3/+2)", "note": "It lies on site 2 of In's 2 kinds (6 O at a mean 2.19 Å in the crystal). Its own record has further notes.", "HSE06": 0.0, "DD-r²SCAN": 0.03, "HISS": 0.02}, {"member": "(+2/+1)", "note": "It lies on site 1 of In's 2 kinds (6 O at a mean 2.18 Å in the crystal). Its own record has further notes."}, {"member": "(+1/0)", "note": "It lies on site 1 of In's 2 kinds (6 O at a mean 2.18 Å in the crystal). DD-r²SCAN's and r²SCAN's rest on an extended curve.", "HSE06": 0.09, "r²SCAN": 0.0}]}]}